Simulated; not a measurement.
{"formula": "BaTiO3", "space_group": "P4mm", "property": "the gap in a hybrid made for molecules, with unscreened exchange at long range", "method": {"name": "a long-range corrected hybrid, starting from the crystal as relaxed in r²SCAN", "program": "dft", "settings": {"hybrid": "LC-wPBE"}, "run_in": "LC-ωPBE", "as_run": ["The DFT code calculated the crystal as relaxed in r²SCAN, with no atom moved, in LC-ωPBE, which has no exact exchange at short range and 100% at long range, on PBE."], "in_general": "CAM-B3LYP (Yanai et al., 2004) and LC-ωPBE (Vydrov and Scuseria, 2006) lack a crystal's screening. Spin–orbit coupling and zero-point motion are left out. Allowing for those, in our tests CAM-B3LYP's gaps were 1 to 3 eV too wide in semiconductors and main-group oxides, and LC-ωPBE's 4 to 5, reaching 5 and 7 with partly filled d shells. CAM-B3LYP was within about 1 eV in alkali halides and alkaline-earth fluorides. The DFT code gives the levels and the moments. Our own scripts find the band edges, taking levels between the k-mesh's points from a like hybrid of shorter range."}, "notes": ["The DFT code calculated the crystal as relaxed in r²SCAN, with no atom moved, in LC-ωPBE, which has no exact exchange at short range and 100% at long range, on PBE."], "values": {"band_gap_by_LC-ωPBE_in_eV": 8.6}, "structure": {"cell": {"a": 3.972, "c": 4.113}, "sites": [["Ba", "1a", 0, 0, 0], ["Ti", "1b", 0.5, 0.5, 0.4819], ["O", "1b", 0.5, 0.5, 0.0391], ["O", "2c", 0.5, 0, 0.5221]], "relaxed_in": "r²SCAN", "starting_structure": "a measured one from the Crystallography Open Database"}, "notes_on_the_results": {"notes": ["Band gap (LC-ωPBE): 8.60 eV, indirect, from A to Γ. The least direct gap is 8.95 eV, at Γ. r²SCAN's own gap is 2.23 eV, and its least direct gap is 2.70 eV."]}, "run_times": {"this_calculation": ["LC-ωPBE single point (5 atoms, 128 k-points): 6 s on 16 vCPUs (AMD EPYC)."]}}